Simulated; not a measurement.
{"formula": "K4CoIr3S8", "space_group": "R-3m", "property": "electric field gradients and quadrupole couplings", "method": {"name": "r²SCAN", "program": "dft", "known_error": "These runs use's own PAW data, which differ from the ground state's."}, "notes": ["The gradients are for atoms at rest. Vzz is the tensor's principal value of largest size. A coupling is the size of eQVzz/h, for the isotope's tabulated quadrupole moment Q (Stone, IAEA, INDC(NDS)-0833, 2021). A site's number counts its element's sites in the structure's order.", "Spin–orbit coupling is left out, which can move the gradients at and beside Ir. In our tests it moved some heavy elements' by next to nothing, and Bi's in Bi₂Se₃ by over half."], "structure": {"cell": {"a": 7.318, "c": 20.3}, "sites": [["K", "3a", 0, 0, 0], ["K", "9e", 0.5, 0, 0], ["Co", "3b", 0, 0, 0.5], ["Ir", "9d", 0.5, 0, 0.5], ["S", "6c", 0, 0, 0.2224], ["S", "18h", 0.1629, 0.8371, 0.5552]], "relaxed_in": "r²SCAN", "starting_structure": "a calculated one from the Alexandria database"}, "values": {"sites": {"K1": {"Vzz_1e21_V_per_m2": -2.51, "asymmetry": 0.0, "isotope": "39K", "quadrupole_coupling_size_MHz": 3.66, "highest_NQR_line_MHz": 1.83}, "K2": {"Vzz_1e21_V_per_m2": -2.5, "asymmetry": 0.08, "isotope": "39K", "quadrupole_coupling_size_MHz": 3.65, "highest_NQR_line_MHz": 1.83}, "Co": {"Vzz_1e21_V_per_m2": 0.6, "asymmetry": 0.0, "isotope": "59Co", "quadrupole_coupling_size_MHz": 6.07, "highest_NQR_line_MHz": 1.3}, "Ir": {"Vzz_1e21_V_per_m2": 9.78, "asymmetry": 0.74, "Vzz_axis": "along c", "isotope": "191Ir", "quadrupole_coupling_size_MHz": 193, "highest_NQR_line_MHz": 105}, "S1": {"Vzz_1e21_V_per_m2": -6.25, "asymmetry": 0.0, "isotope": "33S", "quadrupole_coupling_size_MHz": 10.5, "highest_NQR_line_MHz": 5.24}, "S2": {"Vzz_1e21_V_per_m2": -5.9, "asymmetry": 0.33, "isotope": "33S", "quadrupole_coupling_size_MHz": 9.89, "highest_NQR_line_MHz": 5.03}}}, "ground_state": {"method": "r²SCAN", "program": "dft", "energy_above_hull_meV_per_atom": 23, "magnetic_order": "none"}, "notes_on_the_results": {"notes": ["By Löwdin's projections in the DFT code, Ir's d orbitals hold 7.86 electrons, and dxy + dx²−y² − (dxz + dyz)/2 − dz² is −0.16, with z along the axis of Vzz. These counts move charge from anions to cations, so they compare only between sites with like neighbours, and to about 0.03 electron. A positive imbalance makes Vzz more positive, but uneven p orbitals, which aren't counted, often outweigh it.", "The gradient at Ir is less sure than the known error says.", "The remaining notes are on the crystal's structure and ground state.", "At its size, the gap in r²SCAN is typically 20 to 40% too narrow, by our tests, and can be under half the real one."]}, "run_times": {"this_property": ["r²SCAN single point with electric field gradients (16 atoms, 5×5×5 k-mesh): 17 s on 4 vCPUs (Intel Xeon).", "r²SCAN single point (16 atoms, 5×5×5 k-mesh): 24 s on 4 vCPUs (Intel Xeon).", "Together these used 2.7 vCPU-minutes."]}}